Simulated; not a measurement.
{"subject": "Segregation of C to the coincidence interface of Mo(110) with Ta-terminated WC-type TaN(0001)", "series": ["Guests at the coincidence interface of Mo(110) with Ta-terminated WC-type TaN(0001), in which the guest changes", "C at the interfaces of Mo (bcc), in which the other material or the faces that meet changes"], "method": "Plane-wave PAW r²SCAN, at a cutoff of 510 eV, with no spin–orbit coupling, zero-point energy or entropy. The periodic cell has 188 sites and one guest for every 1.05 nm² of the interface, 7.7 Å from its images. Its size is fixed, and its second interface, whose atoms are held, is 13.5 Å away across the Mo. The learned potential PET-MAD proposed forms at the interface from 108 starts. r²SCAN relaxed 7 of those forms, mostly the likeliest to be lowest. The perfect crystal, in a cell of 128 sites, was searched likewise. The starts had the guest both on sites and in holes, and an atom that it replaces goes to the perfect crystal. A guest beside a vacancy wasn't tried, and a large one may lie lower there. Nor was it tried on the sites of the TaN or inside that, where it may lie lower. Relaxations ran to 0.015 eV/Å, looser than the program's default, on 3 k-points with a Gaussian smearing of 0.25 eV. Each energy is a single point on 23 k-points, at a smearing of 0.15 eV, with a search for lower electronic states, extrapolated to no smearing. In those the program solves a few k-points and interpolates to the rest, which isn't its default, and the search's trials take a coarser mesh. The other cells' meshes are about as dense. The other methods are such single points on r²SCAN's lowest structures, scaled to their own volume of Mo: PBEsol (480 eV, lengths × 0.9932) and RPBE (480 eV, lengths × 1.008). Neighbours are an element's atoms up to 1.25 times as far as its nearest. A segregation energy is a form's energy less that of the guest's lowest form in the perfect crystal, so a negative one means that the interface binds it. Whether the guest would dissolve or precipitate isn't tested.", "known_errors": "In our tests on 6 cases at interfaces, twice the area moved the lowest segregation energy by 0.04 eV on average (8% of the mean size, and at most 0.11 eV), and the change in the work of separation by 0.07 eV on average (8% of the mean size, and at most 0.18 eV). Harder searches on other potentials found a form over 0.05 eV lower, in the bulk or at the interface, in none of 20 random cases, and on the faces in 4 of 20. None of those tests had a compound wire or SiO2. ", "lab_check": "Too few measurements could be compared to pass or fail our segregation energies at interfaces. Against the only one, a loosely measured enthalpy at Al's interface with Al₂O₃, r²SCAN bound the guest too weakly, by 57% of the measured size.", "clean_interface": {"method": "r²SCAN", "surface_cells_of_wire_and_partner": [15, 14], "angle_between_their_shortest_lattice_vectors_deg": 0.4, "wire_strain_percent": 0, "partner_principal_strains_percent": [1.4, -0.7], "wire_thickness_A": 13.5, "partner_thickness_A": 11.0, "wire_atoms_in_a_full_layer": 15, "wire_atoms_added_at_the_interface": 0, "wires_outer_layers": [{"atoms": 15, "spacing_from_the_partners_first_layer_A": 2.37}], "pairs_across_the_interface": {"Mo-N": {"shortest_A": 3.87}, "Mo-Ta": {"shortest_A": 2.72, "within_3.89_A": {"pairs_per_nm2": 53.2, "mean_A": 3.09}}}, "work_of_separation_J_m2": 5.8, "work_of_parting_one_layer_within_the_wire_J_m2": 6.04, "found_by": "learned potentials' searches over translations and the number of the wire's atoms, with the lowest forms relaxed in r²SCAN. The orientation and termination were chosen, and the interface was kept sharp."}, "in_the_perfect_crystal": [{"form": "interstitial", "r²SCAN": {"nearest_site_of_the_clean_cell_A": 1.58, "guest_to_neighbours_A": {"Mo": [1.94, 1.94, 2.18, 2.18, 2.18, 2.18]}, "guest_Voronoi_volume_A3": 9.2, "largest_move_of_the_host_A": 0.37, "guest_Bader_charge_e": -1.55}}, {"form": "in place of Mo", "r²SCAN": {"site_without_the_guest": {"neighbours": "14 Mo at a mean 2.91 Å", "Voronoi_volume_A3": 15.6}, "guest_off_that_site_A": 1.31, "guest_to_neighbours_A": {"Mo": [2.12, 2.12, 2.12, 2.12, 2.12]}, "guest_Voronoi_volume_A3": 13.0, "largest_move_of_the_host_A": 0.28, "guest_Bader_charge_e": -1.35, "above_the_lowest_eV": 1.39}}], "at_the_interface": [{"form": "interstitial, on the plane", "such_places_per_nm2": 0.95, "r²SCAN": {"nearest_site_of_the_clean_cell_A": 1.85, "guest_to_neighbours_A": {"Mo": [2.05, 2.07, 2.17], "Ta": [2.11, 2.12, 2.22]}, "guest_Voronoi_volume_A3": 9.6, "largest_move_of_the_host_A": 0.2, "guest_Bader_charge_e": -1.86, "segregation_energy_eV": -2.22}}, {"form": "interstitial, on the plane", "such_places_per_nm2": 0.95, "r²SCAN": {"nearest_site_of_the_clean_cell_A": 1.74, "guest_to_neighbours_A": {"Mo": [2.03, 2.09, 2.16], "Ta": [2.1, 2.13, 2.23]}, "guest_Voronoi_volume_A3": 9.6, "largest_move_of_the_host_A": 0.29, "guest_Bader_charge_e": -1.86, "segregation_energy_eV": -2.18}}, {"form": "interstitial, on the plane", "such_places_per_nm2": 0.95, "r²SCAN": {"nearest_site_of_the_clean_cell_A": 1.92, "guest_to_neighbours_A": {"Mo": [2.04, 2.07, 2.18], "Ta": [2.1, 2.15, 2.22]}, "guest_Voronoi_volume_A3": 9.7, "largest_move_of_the_host_A": 0.21, "guest_Bader_charge_e": -1.86, "segregation_energy_eV": -2.13}}, {"form": "interstitial, on the plane", "such_places_per_nm2": 0.95, "r²SCAN": {"nearest_site_of_the_clean_cell_A": 1.76, "guest_to_neighbours_A": {"Mo": [2.03, 2.06, 2.2], "Ta": [2.09, 2.11, 2.25], "N": [2.77]}, "guest_Voronoi_volume_A3": 9.5, "largest_move_of_the_host_A": 0.28, "guest_Bader_charge_e": -1.76, "segregation_energy_eV": -1.88}}, {"form": "interstitial, on the plane", "such_places_per_nm2": 0.95, "r²SCAN": {"nearest_site_of_the_clean_cell_A": 1.89, "guest_to_neighbours_A": {"Mo": [2.03, 2.06, 2.22], "Ta": [2.07, 2.14, 2.25], "N": [2.77]}, "guest_Voronoi_volume_A3": 9.6, "largest_move_of_the_host_A": 0.18, "guest_Bader_charge_e": -1.76, "segregation_energy_eV": -1.87}}, {"form": "interstitial, on the plane", "such_places_per_nm2": 0.95, "r²SCAN": {"nearest_site_of_the_clean_cell_A": 1.66, "guest_to_neighbours_A": {"Mo": [2.01, 2.08, 2.19], "Ta": [2.09, 2.12, 2.25]}, "guest_Voronoi_volume_A3": 9.5, "largest_move_of_the_host_A": 0.35, "guest_Bader_charge_e": -1.76, "segregation_energy_eV": -1.8}}], "lowest_form": {"segregation_energy_eV": {"r²SCAN": -2.22, "PBEsol": -2.12, "RPBE": -1.99}, "agreement": "The methods agree on the sign. In r²SCAN, PBEsol and RPBE the interface binds the guest. They span 0.23 eV, or 10% of the largest."}, "cohesion": {"method": "The cell is parted between its two materials by 13 Å of vacuum, with a dipole correction, and relaxed. The change in the work of separation is the guest's energy on the faces less that in its lowest form at the interface (Rice and Wang's measure), so a positive one strengthens it and a negative one embrittles it. This is ideal brittle parting, with no plasticity, and it matters only as far as the guest gathers there. r²SCAN relaxed 3 of the potential's forms on the faces. The two materials stay joined at the cell's second interface.", "lab_check": "This sort missed its lab check, of the sign of a guest's effect on adhesion. With the guest in the lowest form that counted on either face, r²SCAN (in some cases r²SCAN+rVV10) had the right sign in 12 of 13 cases where it lowers a measured adhesion, and in 6 of 11 where it raises one (3 of 11 before we found values on oxides' faces unsound, and stopped counting them). With the guest kept on the wire's face those were 9 of 13 and 9 of 11. Most of the measurements are loose, and a bare face can be far more reactive than a real one.", "doubts": ["Some of these results are doubtful; see the notes after them."], "with_the_guest_on_the_face_of_the_wire": {"form": "added, 0.4 Å beyond the outermost plane of the face of Mo", "r²SCAN": {"guest_to_neighbours_A": {"Mo": [1.98, 1.98, 2.19, 2.2]}, "largest_move_of_the_host_A": 0.38, "guest_Bader_charge_e": -1.41, "change_in_work_function_eV": 0.07, "segregation_energy_eV": -1.6}, "change_in_work_of_separation_eV_per_guest": {"r²SCAN": 0.62, "PBEsol": 0.67, "RPBE": 0.53}, "at_this_coverage": {"r²SCAN": {"J_m2": 0.09, "percent_of_the_clean_work": 1.6}}, "agreement": "The methods agree on the sign. In r²SCAN, PBEsol and RPBE it raises the work of this parting, which isn't the easiest. They span 0.14 eV, or 21% of the largest."}, "with_the_guest_on_the_face_of_the_other_material": {"form": "added, 1.1 Å beyond the outermost plane of the face of TaN", "r²SCAN": {"guest_to_neighbours_A": {"Ta": [2.04, 2.05, 2.07]}, "largest_move_of_the_host_A": 0.08, "guest_Bader_charge_e": -1.6, "change_in_work_function_eV": -0.08, "segregation_energy_eV": -2.03}, "change_in_work_of_separation_eV_per_guest": {"r²SCAN": 0.19, "PBEsol": 0.81, "RPBE": 0.32}, "at_this_coverage": {"r²SCAN": {"J_m2": 0.03, "percent_of_the_clean_work": 0.5}}, "agreement": "The methods agree on the sign. In r²SCAN, PBEsol and RPBE it raises the work of separation of the interface. They span 0.62 eV, or 77% of the largest."}, "notes_on_the_results": {"doubts": ["In r²SCAN, on the faces, the cell without the guest is magnetic, which may be an artefact."]}}, "structure": {"about": "The lowest form at the interface, relaxed in r²SCAN, in Å, from the guest outwards. The interface is normal to z.", "cell": [[0.0, 7.718, 0.0], [-13.643, 0.0, 0.0], [-0.869, -1.413, 24.556]], "atoms": "C 0.00 0.00 0.00; Mo -1.22 1.02 -1.29; Mo -0.17 -1.65 -1.23; Ta 0.15 1.72 1.22; Ta 1.23 -1.21 1.24; Mo 1.60 0.89 -1.17; Ta -1.80 -0.58 1.17; N 1.47 0.44 2.68; N -1.45 1.02 2.66; N -0.47 -1.74 2.68; Mo 2.60 -1.64 -1.19; Ta 3.13 0.93 1.20; Mo -2.89 -1.61 -1.17; Mo 0.73 -0.29 -3.44; Ta -0.82 -3.30 1.19; Ta -2.77 2.14 1.18; Mo 0.73 3.49 -1.24; Mo -2.00 -0.30 -3.43; Mo -3.82 1.02 -1.15; Mo -0.17 2.29 -3.44; Mo -1.98 3.54 -1.18; N 0.50 3.23 2.71; N 2.46 -2.35 2.71; Ta 0.18 1.54 4.09; Ta 1.15 -1.23 4.10; Ta 2.13 3.74 1.22; N -3.38 -1.24 2.67; Ta -1.77 -0.67 4.08; Mo -1.10 -2.88 -3.45; Ta 4.10 -1.92 1.21; Mo 4.40 1.05 -1.23; Mo 1.65 -2.86 -3.43; Ta -4.69 -0.20 1.19; Ta -3.73 -2.89 1.19; Mo 2.57 2.29 -3.45; Mo 3.46 -0.26 -3.44; N 3.43 2.59 2.68; Mo -2.93 2.31 -3.42; Mo 3.47 3.55 -1.19; N 4.41 -0.20 2.65; Ta 3.10 0.94 4.09; N -4.36 1.49 2.67; Ta -2.75 2.07 4.08; N -2.42 -3.96 2.67; Ta -0.80 -3.42 4.09; Mo 5.31 -1.47 -1.21; N 1.48 0.42 5.53; N -1.45 0.97 5.53; Mo -4.72 -0.25 -3.39; N -0.47 -1.77 5.53; Mo -3.82 -2.84 -3.39; Mo -1.09 1.02 -5.65; Mo -0.18 -1.56 -5.66; Mo -5.62 -1.48 -1.15; Mo 1.65 1.02 -5.65; Ta 5.07 3.00 1.20; Mo -4.71 3.63 -1.15; Ta 4.09 -1.83 4.09; Ta 2.13 -4.00 4.10; Ta 6.06 0.23 1.18; Ta -4.69 -0.17 4.08; Mo 4.38 -2.83 -3.43; Ta -3.72 -2.91 4.09; Ta -5.65 2.50 1.19; Mo 2.56 -1.55 -5.64; N 0.50 3.18 5.53; N 2.45 -2.35 5.54; Mo -2.91 -1.55 -5.65; N -3.39 -1.26 5.53; N 5.39 -2.99 2.65; Mo 5.29 2.33 -3.41; Mo -6.53 1.13 -1.16; Mo 0.74 3.59 -5.66; Mo -3.81 1.03 -5.64; N -6.31 -0.77 2.66; N -5.33 -3.51 2.66; Mo -5.63 2.33 -3.39; Mo -2.00 3.59 -5.64; N 3.43 2.59 5.53; N 4.40 -0.18 5.53; Mo 6.21 -0.24 -3.41; Ta 0.17 1.53 6.97; N 6.36 1.97 2.65; Ta 1.15 -1.23 6.97; Ta -6.62 -2.51 1.18; N -4.37 1.48 5.53; Ta 5.06 3.11 4.09; Mo 4.39 1.03 -5.64; Ta -1.78 -0.68 6.97; N -2.42 -4.00 5.53; Ta 6.03 0.35 4.08; Mo 6.21 3.70 -1.19; Ta -5.67 2.57 4.09; Mo 3.47 3.60 -5.64; Ta 3.10 0.94 6.97; Ta -2.75 2.06 6.97; Ta -0.80 -3.43 6.97; Mo -6.53 -2.81 -3.39; Mo 5.30 -1.54 -5.64; Mo 0.74 -0.26 -7.87; Mo -5.62 -1.54 -5.63; Mo -1.99 -0.25 -7.89; Ta -6.64 -2.40 4.09; Mo -4.72 3.61 -5.64; Mo -0.17 2.31 -7.88; N 5.38 -2.95 5.53; Ta 4.08 -1.83 6.98; Ta 2.12 -4.00 6.97; Ta -4.69 -0.18 6.97; Ta -3.72 -2.92 6.97; N -6.31 -0.74 5.53; N -5.34 -3.49 5.53; Mo -1.08 -2.83 -7.89; N 1.46 0.45 8.38; Mo 1.65 -2.83 -7.87; N -1.44 1.00 8.39; N -0.48 -1.75 8.38; Mo 2.56 2.32 -7.86; Mo 3.48 -0.25 -7.86; N 6.35 2.01 5.53; Mo -6.53 1.04 -5.63; Mo -2.90 2.32 -7.89; N 0.49 3.21 8.38; N 2.43 -2.33 8.38; Mo 6.20 3.61 -5.63; N -3.39 -1.26 8.39; Ta 5.05 3.11 6.98; Mo -4.71 -0.24 -7.89; Mo -3.80 -2.82 -7.89; Ta 6.02 0.35 6.98; Ta -5.67 2.56 6.98; N 3.41 2.60 8.39; Mo 4.39 -2.82 -7.86; N 4.39 -0.20 8.40; N -4.36 1.46 8.39; N -2.42 -3.99 8.39; Mo 5.30 2.32 -7.86; Ta -6.64 -2.41 6.98; Mo -5.61 2.33 -7.88; Ta 1.14 -1.15 9.85; Ta 0.17 1.64 9.86; Mo 6.22 -0.25 -7.87; Ta -1.78 -0.61 9.87; Mo -0.17 -1.56 -10.10; Mo -1.07 1.02 -10.12; Mo 1.66 1.02 -10.08; Ta 3.09 0.94 9.85; N 5.38 -2.98 8.41; Ta -0.81 -3.33 9.87; Ta -2.75 2.09 9.87; Mo 2.58 -1.55 -10.07; N -6.31 -0.79 8.41; N -5.33 -3.52 8.40; Mo -6.52 -2.81 -7.87; Mo -2.88 -1.53 -10.14; N 6.35 1.97 8.41; Mo 0.75 3.59 -10.09; Ta 2.12 -3.95 9.85; Ta 4.07 -1.88 9.85; Mo -3.79 1.05 -10.13; Ta -4.68 -0.24 9.87; Mo -1.98 3.61 -10.13; Ta -3.71 -2.94 9.87; Mo 4.39 1.05 -10.05; Mo 3.49 3.61 -10.05; Mo 5.30 -1.52 -10.07; Ta 5.06 3.02 9.86; Ta 6.05 0.23 9.87; Ta -5.64 2.47 9.87; Mo -5.60 -1.51 -10.11; Mo -4.70 3.63 -10.13; Ta -6.62 -2.53 9.88; Mo -1.00 0.81 12.23; Mo 6.21 3.64 -10.09; Mo -0.11 -1.76 12.27; Mo 7.13 1.07 -10.10; Mo -2.82 -1.70 12.19; Mo 2.61 -1.67 12.25; Mo 1.65 -2.89 -12.26; Mo 2.56 2.29 -12.28; Mo -3.73 0.92 12.19; Mo 4.44 0.95 12.27; Mo -1.91 -4.31 12.21; Mo 3.52 -4.23 12.24; Mo -5.57 -1.56 12.20; Mo -4.65 -4.17 12.19; Mo 6.23 -0.16 -12.28; Mo -6.48 1.04 12.22; Mo 6.26 -4.11 12.25"}, "run_times": ["relaxations with the learned potential PET-MAD, which propose the guest's sites, 3 runs (128 to 188 atoms): 87 to 440 s each on 16 vCPUs (AMD EPYC).", "r²SCAN relaxation, 3 runs (128 to 129 atoms): 151 to 386 s each on 8 vCPUs (AMD EPYC).", "r²SCAN single point, with a search for lower electronic states, in the DFT code, 13 runs (128 to 189 atoms): 35 to 348 s each on one H200.", "PBEsol stresses of the perfect crystal, for its lattice, in the DFT code (1 atoms): 5 s on 16 vCPUs (AMD EPYC).", "PBEsol single point, with a search for lower electronic states, in the DFT code, 5 runs (129 to 189 atoms): 31 to 53 s each on one H200.", "PBEsol single point, with a search for lower electronic states, in the DFT code, 2 runs (128 to 189 atoms): 269 to 1,418 s each on 16 vCPUs (AMD EPYC, Intel Xeon).", "RPBE stresses of the perfect crystal, for its lattice, in the DFT code (1 atoms): 4 s on 16 vCPUs (AMD EPYC).", "RPBE single point, with a search for lower electronic states, in the DFT code, 6 runs (129 to 189 atoms): 23 to 73 s each on one H200.", "RPBE single point, with a search for lower electronic states, in the DFT code (128 atoms): 164 s on 16 vCPUs (AMD EPYC).", "r²SCAN relaxation, 13 runs (188 to 189 atoms): 344 to 1,028 s each on 16 vCPUs (AMD EPYC, Intel Xeon).", "r²SCAN single point, with a search for lower electronic states, in the DFT code (188 atoms): 1,672 s on 16 vCPUs (AMD EPYC).", "r²SCAN relaxation (188 atoms): 20 s on one H200."]}